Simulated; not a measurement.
{"formula": "Sc6Cu7Zn16", "space_group": "Fm-3m", "property": "orbital make-up of the electronic states", "method": {"name": "r²SCAN, with Löwdin's projections of the states", "program": "our DFT code", "known_error": "In our tests on 61 crystals, our DFT code and VASP agreed within 0.05 eV on a centre and 1 point on a share nine times in ten, but another choice of orbitals often changes a share by 10 to 60% of itself, and typically moves a centre by 0.1 eV, or by 0.3 for an early metal's d and 0.7 for a metal's p."}, "notes": ["Our DFT code projects the states on free atoms' orbitals, made orthogonal by Löwdin's method, and our own script averages over energy, so counts and shares are approximate.", "A shell's centre is the mean energy of the middle 80% of its filled states, over all its element's atoms, and its marks are the means around their 10% and 90% points. Its count includes its share of the bonds, so a formally empty shell has one too.", "In our tests against measurement (in arXiv:1505.05245 and arXiv:2007.11150), r²SCAN put the d states of Zn and Cd 1.6 to 3.2 eV too high.", "Energies are from the Fermi level, and states are counted down to −12 eV, or −17 for Sc 3d and Zn 3d. A shell may have gaps between its marks, so its centre is a mean and needn't be a level. Weight in a distant band can pull a mark far out, and the centre too.", "Densities of states are of both spins, and are converged to about 5%, except beside narrow peaks and in dips. Those at the Fermi level are averaged over about 0.1 eV, so beside a steep edge they take in its tail.", "The d shell of Sc is wide enough to take in part of the neighbours' states, so its weight in the filled states and at the Fermi level can be too high."], "caution": "Some of these results are doubtful; see the notes after them.", "values": {"filled_shells": {"Sc 3d": {"electrons_per_atom": 2.1, "centre_eV": -1.58, "lower_mark_eV": -5.3, "upper_mark_eV": -0.2}, "Cu 3d": {"electrons_per_atom": 9.8, "centre_eV": -3.37, "lower_mark_eV": -4.3, "upper_mark_eV": -2.6}, "Zn 3d": {"electrons_per_atom": 10.0, "centre_eV": -7.53, "lower_mark_eV": -8.1, "upper_mark_eV": -7.1}}, "states_at_the_fermi_level_per_eV_per_atom": 0.37, "mean_states_per_eV_per_atom_in_ranges_from_the_fermi_level": {"−1.5 to 0 eV": 0.47, "−0.3 to 0 eV": 0.48, "0 to 0.3 eV": 0.38, "0 to 1.5 eV": 0.48}, "shares_at_the_fermi_level_percent": {"Sc 3d": 51, "Cu 3d": 4, "Zn 3d": 1, "the rest": 44}, "states_at_the_fermi_level_per_eV_per_atom_of_its_element": {"Sc 3d": 0.91, "Cu 3d": 0.064, "Zn 3d": 0.008}}, "structure": {"cell": {"a": 12.021}, "sites": [["Sc", "24e", 0.2967, 0, 0], ["Cu", "4a", 0, 0, 0], ["Cu", "24d", 0, 0.25, 0.25], ["Zn", "32f", 0.12, 0.12, 0.12], ["Zn", "32f", 0.3311, 0.3311, 0.3311]], "relaxed_in": "r²SCAN", "starting_structure": "a guess, made by putting other elements into another crystal's structure, and relaxing or resizing it with learned potentials"}, "ground_state": {"method": "r²SCAN", "program": "our DFT code", "energy_above_hull_meV_per_atom": 0, "magnetic_order": "none"}, "notes_on_the_results": {"notes": ["Within 1.5 eV of the Fermi level the density of states, per eV and atom and averaged over about 0.1 eV, is highest (0.62) at +0.90 eV. Within 1.5 eV of the Fermi level it is lowest (0.36) at +0.05 eV.", "The rest of the states lies in shells that aren't named, such as most elements' outer s, or in no orbital, as between the atoms. At the Fermi level it is so large that the named shells are a poor description. Most metals' empty p shells aren't projected on, so their neighbours' counts and shares take in part of that weight."]}, "run_times": {"this_property": ["Our DFT code, r²SCAN single point with density of states (29 atoms, 5×5×5 k-mesh, 10×10×10 k-mesh for the density of states): 73 s on 16 vCPUs (Intel Xeon)."]}}